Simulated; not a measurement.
{"formula": "Ba2AuNpS5", "space_group": "Cmc2_1", "property": "orbital make-up of the electronic states", "method": {"name": "r²SCAN+rVV10, with Löwdin's projections of the states", "program": "our DFT code", "known_error": "In our tests on 61 crystals, our DFT code and VASP agreed within 0.05 eV on a centre and 1 point on a share nine times in ten, but another choice of orbitals often changes a share by 10 to 60% of itself, and typically moves a centre by 0.1 eV, or by 0.3 for an early metal's d and 0.7 for a metal's p."}, "notes": ["Our DFT code projects the states on free atoms' orbitals, made orthogonal by Löwdin's method, and our own script averages over energy, so counts and shares are approximate.", "A shell's centre is the mean energy of the middle 80% of its filled states, over all its element's atoms, and its marks are the means around their 10% and 90% points. Its count includes its share of the bonds, so a formally empty shell has one too.", "Energies are from the Fermi level, and states are counted down to −12 eV, or −17 for Ba 5p, Np 6d and S 3p. A shell may have gaps between its marks, so its centre is a mean and needn't be a level. Weight in a distant band can pull a mark far out, and the centre too.", "In reality the 5f states of Np are much changed by spin–orbit coupling and by correlation, which are left out, so their figures are only a rough guide.", "Densities of states are of both spins, and are converged to about 5%, except beside narrow peaks and in dips. Those at the Fermi level are averaged over about 0.1 eV, so beside a steep edge they take in its tail.", "The rest of the states lies in shells that aren't named, such as most elements' outer s, or in no orbital, as between the atoms. Most metals' empty p shells aren't projected on, so their neighbours' counts and shares take in part of that weight.", "The empty d shell of Ba is projected on for the shares, and not for the counts.", "The d shells of Ba and Np are wide enough to take in part of the neighbours' states, so their weight in the filled states and at the Fermi level can be too high.", "These states are calculated without spin–orbit coupling, which would split Au 5d and Ba 5p.", "The remaining notes are on the crystal's structure and ground state.", "A partly filled 5f shell has several states in r²SCAN, and a calculation can end in one that is up to 0.1 eV per atom above the lowest, with another gap and another ranking of the magnetic orders.", "The ground state's moments on neptunium are the spins alone, without the orbital moments that spin–orbit coupling brings. The real moments on neptunium, and their order, may be quite different, or they may vanish.", "r²SCAN puts the filled 5f levels of neptunium too high and the empty ones too low, which can close a gap, and then makes its magnetic order unreliable.", "r²SCAN+rVV10 can give a metal moments that are too large, or that the real one lacks, and can choose the wrong order."], "caution": "The crystal's structure or ground state is in some doubt; see the notes after the results.", "structure": {"cell": {"a": 4.079, "b": 17.923, "c": 12.71}, "sites": [["Ba", "4a", 0, 0.1179, 0], ["Ba", "4a", 0, 0.1233, 0.369], ["Au", "4a", 0, 0.4552, 0.2532], ["Np", "4a", 0, 0.1971, 0.6781], ["S", "4a", 0, 0.0499, 0.6499], ["S", "4a", 0, 0.297, 0.0379], ["S", "4a", 0, 0.3018, 0.3212], ["S", "4a", 0, 0.3421, 0.6829], ["S", "4a", 0, 0.4979, 0.9281]], "relaxed_in": "r²SCAN+rVV10", "starting_structure": "a calculated one from the Alexandria database"}, "values": {"filled_shells": {"Ba 5p": {"electrons_per_atom": 6.0, "centre_eV": -12.33, "lower_mark_eV": -13.2, "upper_mark_eV": -11.1}, "Au 5d": {"electrons_per_atom": 9.5, "centre_eV": -3.8, "lower_mark_eV": -5.3, "upper_mark_eV": -1.2}, "Np 6d": {"electrons_per_atom": 2.4, "centre_eV": null, "lower_mark_eV": null, "upper_mark_eV": -1.8}, "Np 5f": {"electrons_per_atom": 3.9, "centre_eV": -1.16, "lower_mark_eV": -2.4, "upper_mark_eV": -0.4}, "S 3p": {"electrons_per_atom": 4.8, "centre_eV": -2.36, "lower_mark_eV": -4.6, "upper_mark_eV": -0.9}}, "states_at_the_fermi_level_per_eV_per_atom": 0.18, "mean_states_per_eV_per_atom_in_ranges_from_the_fermi_level": {"−1.5 to 0 eV": 0.79, "−0.3 to 0 eV": 0.33, "0 to 0.3 eV": 0.14, "0 to 1.5 eV": 0.4}, "shares_at_the_fermi_level_percent": {"S 3p": 55, "Au 5d": 21, "Np 5f": 14, "Ba 5d": 4, "Np 6d": 2, "the rest": 4}, "states_at_the_fermi_level_per_eV_per_atom_of_its_element": {"Ba 5d": 0.031, "Au 5d": 0.36, "Np 6d": 0.038, "Np 5f": 0.22, "S 3p": 0.18}}, "ground_state": {"method": "r²SCAN+rVV10", "program": "our DFT code", "energy_above_hull_meV_per_atom": 68, "magnetic_order": "ferrimagnetic"}, "notes_on_the_results": {"notes": ["Part of Np 6d lies far down, among the s bands, which pull its lower mark down to −12.6 eV, and can pull its centre too, which comes out at −4.68 eV, so neither is given as a value.", "Within 1.5 eV of the Fermi level the density of states, per eV and atom and averaged over about 0.1 eV, is highest (1.19) at the lower end of that range. Within 1.5 eV of the Fermi level it is lowest (0.15) at +0.15 eV.", "The remaining notes are on the crystal's structure and ground state.", "A distortion to a lower symmetry strains the crystal by up to 0.3% and shifts atoms by up to 0.09 Å, which is averaged out in the structure that is given."]}, "run_times": {"this_property": ["Our DFT code, r²SCAN+rVV10 single point with density of states, 2 runs (36 atoms, 9×9×9 k-mesh, 17×17×17 k-mesh for the density of states, spin-polarised): 3.9 to 4.4 h each on 32 vCPUs (Intel Xeon).", "Of these, the runs added for the analysis of the shells (methods run: r²SCAN+rVV10) used 141 vCPU-hours.", "Of these, the runs added for the analysis of the Fermi level (methods run: r²SCAN+rVV10) used 126 vCPU-hours.", "A calculation may also rest on runs that weren't added for it."]}}